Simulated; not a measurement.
{"formula": "C10H10O12Zn2", "space_group": "P2_1/c", "property": "Bader charges", "method": {"name": "r²SCAN+rVV10, with Bader's analysis of the density", "program": "our DFT code", "known_error": "In our tests on over 100 crystals, our DFT code's and VASP's mean charges of an element differed by 0.01 e in the median, and by about 0.3 e at most, in perchlorates, where our DFT code's match a calculation with all the electrons."}, "notes": ["Sites are numbered by element in the order of the structure's list, and are given only where an element's atoms differ by 0.05 e or more.", "A Bader charge is not an oxidation state: in a salt it's usually smaller, and in an alloy it also counts how the atoms share the space.", "Our own script averages the atoms' charges, and gives any maximum of the density on a bond between two like atoms of a non-metal or metalloid to those atoms.", "The remaining notes are on the crystal's structure and ground state.", "The gap in r²SCAN+rVV10 is typically 20 to 30% too narrow, by our tests."], "structure": {"cell": {"a": 5.126, "b": 16.211, "c": 8.995, "beta": 116.25}, "sites": [["Zn", "4e", 0.0312, 0.1654, 0.3708], ["H", "4e", 0.0382, 0.0884, 0.6393], ["H", "4e", -0.0083, 0.6853, 0.8452], ["H", "4e", 0.3564, 0.0534, 0.5558], ["H", "4e", 0.3918, 0.6005, 0.6454], ["H", "4e", 0.4265, 0.6125, 0.9806], ["C", "4e", 0.0565, 0.0845, 0.026], ["C", "4e", 0.091, 0.1762, 0.0486], ["C", "4e", 0.2182, 0.5565, 0.5829], ["C", "4e", 0.2783, 0.0274, 0.1095], ["C", "4e", 0.4191, 0.554, 0.2775], ["O", "4e", 0.0621, 0.2156, 0.9216], ["O", "4e", 0.0715, 0.6374, 0.9189], ["O", "4e", 0.124, 0.2088, 0.1825], ["O", "4e", 0.2436, 0.503, 0.1789], ["O", "4e", 0.3722, 0.0913, 0.4743], ["O", "4e", 0.3557, 0.6285, 0.2891]], "relaxed_in": "r²SCAN+rVV10", "starting_structure": "a measured one from the Crystallography Open Database"}, "values": {"mean_charges_e": {"Zn": 1.42, "H": 0.54, "C": 0.7, "O": -1.26}, "charges_of_unlike_sites_e": {"H1": 0.65, "H2": 0.65, "H3": 0.64, "H4": 0.08, "H5": 0.65, "C1": -0.02, "C2": 1.77, "C3": -0.01, "C4": 0.0, "C5": 1.73}, "mean_basin_volumes_Å3": {"Zn": 10.2, "H": 2.7, "C": 7.8, "O": 16.0}}, "ground_state": {"method": "r²SCAN+rVV10", "program": "our DFT code", "energy_above_hull_meV_per_atom": 109, "magnetic_order": "none"}, "notes_on_the_results": {"notes": ["The basins leave out 5% of the cell, where the density is under 0.001 electrons per bohr³."]}, "run_times": {"this_property": ["Our DFT code, r²SCAN+rVV10 single point with Bader charges (68 atoms, 72 k-points): 54 s on 16 vCPUs (AMD EPYC)."]}}